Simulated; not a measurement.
{"formula": "AgBePO4", "space_group": "I-4", "property": "relaxed structure and formation energy", "method": {"name": "r²SCAN", "program": "dft", "known_error": "On oxides and halides in our tests, it missed measured formation enthalpies by 0.07 eV per atom and volumes by 1% on average. Its competing phases and elements may have used any of our builds. Put on one zero, their energies agreed within 0.13 meV per atom in nine of ten, but about one magnetic run in fifty ended in another state."}, "notes": ["A learned potential took the relaxation's first steps, and DFT finished it. No distortion of lower symmetry was looked for, except any that an order of spins or orbitals brings, so the crystal may be unstable against one.", "The hull is built from a list of measured and predicted phases of these elements, in the same method. Most of those were relaxed by a learned potential and then loosely by DFT, which in a few left the potential's cell as it was.", "In our tests the cohesive energies of 22 transition metals missed by 0.4 eV per atom on average, and a compound carries its elements' errors in proportion.", "The formation energy is relative to fcc Ag, hcp Be, black P (measured enthalpies usually start from red P or else from white P, which lies higher) and O₂ molecules.", "r²SCAN puts Cu's and Ag's filled d levels too high, so such a compound's gap is typically 0.8 to 1.5 eV too narrow, and can close."], "structure": {"cell": {"a": 4.817, "c": 7.154}, "sites": [["Ag", "2a", 0, 0, 0], ["Be", "2b", 0, 0, 0.5], ["P", "2c", 0, 0.5, 0.25], ["O", "8g", 0.1077, 0.2593, 0.3715]], "relaxed_in": "r²SCAN", "before_relaxation": {"source": "a calculated one from the Alexandria database", "space_group": "I-4", "cell": {"a": 4.871, "c": 7.226}, "sites": [["Ag", "2a", 0, 0, 0], ["Be", "2b", 0, 0, 0.5], ["P", "2c", 0, 0.5, 0.25], ["O", "8g", 0.1058, 0.2593, 0.3717]]}}, "values": {"formation_energy_eV_per_atom": -2.145, "energy_above_hull_meV_per_atom": 32, "cohesive_energy_eV_per_atom": 5.21, "band_gap_eV": 3.18, "gap_is_direct": false, "least_direct_gap_eV": 3.65, "density_g_per_cm3": 4.24, "volume_Å3_per_atom": 11.86, "magnetic_order": "none", "dimensions_of_bonding": 3, "is_polar": false, "nearest_neighbours_Å": {"P–O": 1.54, "Be–O": 1.64, "Ag–O": 2.4}, "neighbours": {"Ag": "8 O (4 at 2.40 and 4 at 2.98 Å) [4 more O at 3.28 Å]", "Be": "4 O at 1.64 Å [BeO₄ tetrahedron]", "P": "4 O at 1.54 Å", "O": "1 P at 1.54 Å, 1 Be at 1.64 Å and 2 Ag at 2.40 and 2.98 Å"}, "shortest_distances_of_other_pairs_Å": {"Ag–P": 3.0, "Ag–Be": 3.41}, "lowest_mixture_of_other_formulas": [{"formula": "Be3(PO4)2", "space_group": "C2/c", "share_of_atoms": 0.619, "formation_energy_eV_per_atom": -2.707, "structure_is_by_analogy": true}, {"formula": "Ag3PO4", "space_group": "C2/c", "share_of_atoms": 0.381, "formation_energy_eV_per_atom": -1.234, "structure_is_by_analogy": true}], "energy_above_that_mixture_meV_per_atom": 0}, "measured": ["Measured on BeAgPO4 (P21/c): volume 11.12 Å³/atom (diffraction)."], "notes_on_the_results": {"notes": ["Through its 8 O, Ag shares edges with 2 Be and 4 P, and corners with 8 Ag and 4 Be. Through its 4 O, Be shares edges with 2 Ag, and corners with 4 Ag and 4 P. Through its 4 O, P shares edges with 4 Ag, and corners with 4 Be.", "The crystal lies 32 meV per atom above another structure of this formula, in space group P2_1/c. That structure has a formation energy of −2.177 eV per atom and 11.1 Å³ per atom, and is listed with 84 atoms in its primitive cell. On its own mesh of k-points, that structure's gap is 3.2 eV in r²SCAN. The Materials Project or the COD lists a sample in that space group.", "The Ag₃PO₄ in the mixture lies 12 meV per atom below a measured form, which is in space group P-43n (COD 1007043).", "No moments survive from a start with parallel spins.", "The band gap is indirect, from a point near k = (0.13, 0.66, 0) to Γ. The least direct gap lies at Γ. Here k is in the reciprocal axes of the conventional cell."]}, "run_times": {"relaxation_and_ground_state": ["The learned potential PET-MAD, first guess at the structure, which DFT may not use (7 atoms): 10 s on 4 vCPUs (AMD EPYC).", "r²SCAN single point, 2 runs (7 atoms): 11 s (5×5×5 k-mesh, spin-polarised) and 11 s (432 k-points) on 4 vCPUs (Intel Xeon).", "r²SCAN relaxation (7 atoms, 5×5×5 k-mesh, 6 steps): 12 s on 4 vCPUs (Intel Xeon).", "r²SCAN single point with band energies, 2 runs (7 atoms, 5×5×5 k-mesh): 6 s (bands at 13 k-points) and 13 s (bands at 88 k-points) on 4 vCPUs (Intel Xeon).", "Together these used 4.2 vCPU-minutes."]}}